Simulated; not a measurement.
{"formula": "Tl2VBr2Cl4", "space_group": "Immm", "property": "magnetic ground state among collinear orders", "method": {"name": "r²SCAN+U+rVV10 (U = 1 eV on V)", "program": "dft", "known_error": "On oxides and halides with a U in our tests, it told rightly whether a magnet has a net moment or is an antiferromagnet in 158 of 184, missed measured ordered moments by 0.3 μB on average, and gave an order to 10 of 11 that really have none. Its competing phases and elements may have used any of our builds. Put on one zero, their energies agreed within 0.13 meV per atom in nine of ten, but about one magnetic run in fifty ended in another state."}, "notes": ["The moments are spins alone, and a site's is that within a sphere whose radius is about 0.4 of its atom's shortest bond.", "The values with spin–orbit coupling rest on a further run, with no atom moved and the spins started along c. All the others leave it out.", "In our tests on five chlorides and bromides, the gap in r²SCAN with a U was up to 1.5 eV too narrow.", "A U can give moments to a compound with one d electron that really has none, as it does the metal SrVO₃, and VO₂, whose ions really pair."], "caution": "Some of these results are doubtful; see the notes after them.", "structure": {"cell": {"a": 6.837, "b": 6.849, "c": 10.172}, "sites": [["Tl", "4i", 0, 0, 0.2461], ["V", "2b", 0, 0.5, 0.5], ["Br", "4j", 0.5, 0, 0.2465], ["Cl", "8n", 0.2612, 0.2357, 0]], "relaxed_in": "r²SCAN+U+rVV10 (U = 1 eV on V)", "starting_structure": "a calculated one from the Alexandria database"}, "values": {"magnetic_order": "antiferromagnetic", "kind_of_order_is_decided_in_this_method": true, "net_moment_μB_per_formula_unit": 0.0, "site_moments_μB": {"V": [0.98, -0.98]}, "with_spin_orbit": {"sizes_of_spin_moments_μB": {"V": 0.99}}, "without_it_on_the_same_k_points": {"sizes_of_spin_moments_μB": {"V": 0.98}}, "list_of_orders": [{"order": "the ground state's order (spins opposed in none of the V–V pairs at 6.84 Å and all at 7.02 Å)", "energy_meV_per_magnetic_atom": -1.7}, {"order": "spins opposed in all of the V–V pairs at 6.84 Å and half at 7.02 Å", "energy_meV_per_magnetic_atom": -1.3}, {"order": "spins opposed in half of the V–V pairs at 6.84 Å and half at 7.02 Å", "energy_meV_per_magnetic_atom": -1.1}, {"order": "parallel spins", "energy_meV_per_magnetic_atom": 0}]}, "ground_state": {"method": "r²SCAN+U+rVV10", "program": "dft", "energy_above_hull_meV_per_atom": 27}, "notes_on_the_results": {"notes": ["By their coarse meshes of k-points, the list's energies can be several meV off.", "The crystal's structure is within 0.1 Å of space group I4/mmm.", "The crystal's relaxation began in space group C2/m with 9 atoms in the primitive cell, and ended within 0.03 Å of the higher symmetry of space group Immm.", "Spins are parallel out to 6.84 Å, and opposed in all of the V–V pairs at 7.02 Å and in none at 9.68 Å. The spins form alternating (001) layers, 5.1 Å apart. With its spins parallel, the net moment is 1.00 μB per formula unit, which counts the spin outside the spheres too.", "This is the lowest state found from six collinear starts. The list's distances and energies, per V, are from rougher runs with fewer k-points, on the structure relaxed from parallel spins. With the two compared states relaxed and with the full k-points, this state lies 1.8 meV per V below parallel spins. The list leaves out the state without moments, which lies at +788.", "The electrons with a U may settle in several states, and this is the lowest that a search found in this cell."]}}